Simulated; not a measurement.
{"step": "MoOCl3* → MoOCl2* + Cl*", "face": "Mo(111)", "about": "Part of a network of reactions for the thermal atomic layer deposition of Mo on itself. The slab was cut from the crystal at rev-vdW-DF2's lattice (a = 3.149 Å), and is 9.7 Å thick, with its lowest 50% of atoms held. In rev-vdW-DF2 its surface energy is 8% above that of the lowest face that was tried, (110). In rev-vdW-DF2's tests of this slab with Cl, CO and an adatom, a finer k-mesh than the energies' moved an energy of adsorption by up to 0.03 eV (1.5%), a wider cell (where the site was the same) by 0.010 eV (0.6%), and more held layers by 0.06 eV (3.7%), where the percentages are of those energies' mean size.", "method": "Plane-wave PAW DFT in our DFT code. rev-vdW-DF2 made the structures and vibrations, from starts that learned potentials proposed, and r²SCAN+rVV10, optB88-vdW and RPBE are single points on those structures. optB88-vdW is close kin to rev-vdW-DF2, so their agreement shows little, and RPBE has no dispersion, so it binds large fragments too weakly. A star marks what is adsorbed. Each fragment is alone in its cell on a clean face, where a film that grows is crowded and rough. Energies are electronic, with no zero-point energy unless they say so. The slab is Mo84, with its lowest 42 atoms held, in a cell of 1.20 nm² by 25 Å, with a dipole correction. Its k-mesh is 2×2 shifted for structures and 3×3 shifted for energies, which are extrapolated from a Gaussian smearing of 0.2 eV. Each energy had a search for lower electronic states. rev-vdW-DF2's also tested for a magnet, and the other methods have spin only where it found one. Wavenumbers are with the slab held still, so by the reduced mass the stretch of a bond to one of its atoms is too low, by up to about half where that atom is much the lighter. Reactants and products are each at their lowest found, and apart, from runs that aren't among those timed here. For a metal complex that any cycle doses, a whole silane, H2, O2, O3 and N2O, that is only among the forms in which it lands from the gas. Free molecules and solids were relaxed in rev-vdW-DF2 too, in cells and meshes of their own, and each method has one cutoff for them and the slab. Atoms count as bonded within 1.22 times the sum of their covalent radii plus 0.1 Å, and hollows of different stacking aren't told apart.", "search": "The learned potential PET-MAD began 18 scans and 40 guesses with the bonds half made, and refined the lowest, which it also tried at 24 other places. Another learned potential climbed from 32 copies of the lowest tops. DFT tried 1 of the lowest paths, and a lower one may exist. Moves between sites and conformers are taken to be faster than the step. One calculator jumped between all these structures, which is the likely cause of any warning on its trajectory's energy.", "known_errors": ["Against 15 barriers of small molecules on Ru, Rh, Ir and NiAl, derived from measurements (three are those of functionals that match molecular beams, one of them RPBE), the mean absolute error was 0.41 eV (46% of the mean size) in rev-vdW-DF2, 0.50 (55%) in r²SCAN+rVV10, 0.35 (39%) in optB88-vdW and 0.16 (18%) in RPBE. On average rev-vdW-DF2 put the 7 from the gas 0.56 eV (77%) too low, the 5 splittings on the surface 0.29 eV (31%) too low and the 3 recombinations 0.28 eV (22%) too high. In rev-vdW-DF2, 29 differences between them of over 0.2 eV (0.87 on average) were 58% off, and 86% had the right sign. So rev-vdW-DF2 missed our pass mark (0.2 eV and 25%, with differences under 50% off and 85% right in sign). RPBE met it. Trends between faces are barely tested. No measured case had a halogen, a precursor or a large ligand, or was on Mo or a silicide.", "In all 26 whole reactions that were checked against tabulated enthalpies (of metal halides, carbonyls and RuO₄), all four methods put the way from the gaseous precursor to the film too far uphill, by a mean 1.6 to 1.9 eV a molecule (47% to 57% of the mean size). Their spread doesn't show this error, and how it's shared among the steps is unknown.", "A random 162 steps were searched again on PET-MAD alone, about three times as hard and from another seed. In rev-vdW-DF2 its top was over 0.1 eV lower (about 14% of a typical barrier) in 24, and that much higher in 11. Only 10 of the lower ones were converged saddles that lead to the products, and those were at most 0.5 eV lower.", "As a test of the program alone, VASP made r²SCAN+rVV10 single points on the same structures for 1099 steps of smaller fragments without spin. Its barriers differed from our DFT code's by a mean 0.004 eV (0.6% of their mean size), and by at most 0.03."], "outcome": "On the lowest proposed path DFT found no saddle, and its start relaxed straight to the products. The top is no stationary point: DFT relaxed it with its reacting coordinates held where PET-MAD's path was highest, and with springs on any other bond within the adsorbate that was about to part.", "top_above_the_free_molecule_eV": {"rev-vdW-DF2": -6.23, "r²SCAN+rVV10": -6.74, "optB88-vdW": -6.1, "RPBE": -4.24, "range": "2.50 eV, 43% of their mean size (0.64 eV without RPBE)", "signs": "agree"}, "rates": {"about": "By transition-state theory, at kT/h over the highest in free energy of the top and the two sides, with no tunnelling, diffusion or count of equivalent paths. Where two fragments meet, a constant is per site, and is to be multiplied by both coverages. The adsorbate's atoms vibrate harmonically on a rigid slab, with imaginary modes and those under 50 cm⁻¹ raised to that, which understates the entropy of what is loosely bound.", "°C": [200, 300, 400], "backward": {"rev-vdW-DF2_zero_point_change_to_the_top_eV": -0.02, "rev-vdW-DF2_prefactor_over_the_top_at_300_°C_per_s": "2.8e+12", "log10_rate_constant_per_s": {"rev-vdW-DF2": [2.2, 4.0, 5.3], "r²SCAN+rVV10": [1.5, 3.4, 4.8], "optB88-vdW": [1.8, 3.6, 5.0], "RPBE": [-0.4, 1.9, 3.5], "range": [2.6, 2.1, 1.8], "range_without_RPBE": [0.7, 0.6, 0.5]}}}, "in_rev-vdW-DF2": {"apart": {"MoOCl2*": "Mo to 7 Mo; Cl to 1 Mo (×2); O to 2 Mo", "Cl*": "Cl to 3 Mo"}, "along_the_path": {"top": {"eV_against_the_top_on_the_structures_mesh": 0.0, "parting_Mo1–Cl3_Å": 2.86, "bonded": "Mo to 7 Mo; Cl to 2 Mo (×2); Cl to 1 Mo; O to 2 Mo"}, "after": {"eV_against_the_top_on_the_structures_mesh": -0.77, "parting_Mo1–Cl3_Å": 3.5, "bonded": "Mo to 7 Mo; Cl to 2 Mo; Cl to 3 Mo; Cl to 1 Mo; O to 2 Mo"}}, "at_the_top": {"bonds_to_the_slab_Å": {"Mo1–Mo(s)": [2.5, 2.81, 2.81, 2.86, 2.99, 3.05, 3.09], "Cl2–Mo(s)": [2.47, 2.62], "Cl3–Mo(s)": [2.48, 2.57], "Cl4–Mo(s)": [2.38], "O5–Mo(s)": [2.03, 2.38]}, "own_bonds_Å": {"Mo1–Cl2": 2.59, "Mo1–Cl3": 2.86, "Mo1–Cl4": 2.56, "Mo1–O5": 1.98}, "bader_charge_e": -2.02, "bader_charges_e": {"Mo1": 0.81, "Cl2": -0.6, "Cl3": -0.6, "Cl4": -0.56, "O5": -1.06}, "work_function_eV": {"clean": 4.27, "with_it": 4.54}, "d_band_centre_of_the_bonded_atoms_when_clean_eV": -0.17, "largest_move_of_a_slab_atom_Å": 0.21, "wavenumbers_cm-1": "101i 49i 73 103 117 125 159 172 181 191 243 248 275 419 492", "structure_Å": "Mo1 0.00 0.00 0.98; Cl2 1.58 -1.87 1.81; Cl3 -2.33 1.47 1.76; Cl4 -1.49 -1.51 2.42; O5 1.06 1.64 1.28; Mo(s) -0.04 0.04 -1.52; Mo(s) 1.73 2.02 -0.60; Mo(s) -2.53 0.55 -0.63; Mo(s) 0.80 -2.38 -0.64; Mo(s) -1.83 -2.02 0.11; Mo(s) -0.81 2.55 0.13; Mo(s) 2.63 -0.45 0.09"}}, "notes": ["MoOCl3* has no energy, as it relaxed to MoOCl* + 2 Cl*.", "Past the top further bonds part, to give MoOCl* + 2 Cl*, so the path doesn't end at the equation's products, and any backward rate follows only from detailed balance."], "doubts": ["Some of these results are doubtful; see the notes after them."], "notes_on_the_results": {"doubts": ["On PET-MAD the molecule broke as it landed in 104 of 112 tries, so it probably also has a faster way to split than this one."]}, "run_times": ["a search for a fragment's poses with the learned potential PET-MAD (89 atoms): 1,454 s on 16 vCPUs (Intel Xeon).", "a search for a step's saddles with the learned potential PET-MAD (89 atoms): 1,330 s on 16 vCPUs (Intel Xeon).", "rev-vdW-DF2 search for a saddle and its ends in our DFT code, with the learned potential PET-MAD choosing the steps, 2 runs (89 atoms): 809 to 1,903 s each on 16 vCPUs (AMD EPYC, Intel Xeon).", "rev-vdW-DF2 relaxation of a slab in our DFT code (84 atoms): 71 s on 16 vCPUs (Intel Xeon).", "rev-vdW-DF2 single point on a slab in our DFT code, with a search for lower electronic states, 3 runs (84 to 89 atoms): 55 to 929 s each on 16 vCPUs (AMD EPYC, Intel Xeon).", "r²SCAN+rVV10 single point on a slab in our DFT code, with a search for lower electronic states, 2 runs (84 to 89 atoms): 183 to 390 s each on 16 vCPUs (AMD EPYC, Intel Xeon).", "optB88-vdW single point on a slab in our DFT code, with a search for lower electronic states, 2 runs (84 to 89 atoms): 81 to 241 s each on 16 vCPUs (Intel Xeon).", "RPBE single point on a slab in our DFT code, with a search for lower electronic states, 2 runs (84 to 89 atoms): 95 to 168 s each on 16 vCPUs (Intel Xeon).", "searches for saddles and their ends with a learned potential, and not DFT (89 atoms): 25 s on one shared H100.", "rev-vdW-DF2 force constants of an adsorbate by finite differences in our DFT code (89 atoms): 555 s on 16 vCPUs (AMD EPYC)."]}